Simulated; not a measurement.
{"formula": "RbNaMgO2", "space_group": "C2/c", "property": "refractive index and optical absorption", "method": {"name": "r²SCAN by independent particles, moved to HSE06's gap, without excitons, local fields, phonons or spin–orbit coupling", "program": "dft", "known_error": "In our tests on 54 crystals with direct gaps over 1.2 eV, it missed the refractive index measured below the gap by 3% on average, while Abbe numbers were about a quarter too high, and absorption near the edge was often only half the measured."}, "notes": ["The onsets rest on HSE06's gap, which is too narrow in such oxides, and leave out excitons, which lower a real edge and so take back some of that error: little of it in MgO, and more than all of it in cubic Li₂O.", "The remaining notes are on the crystal's structure and ground state.", "The gap in r²SCAN is typically 20 to 30% too narrow, by our tests."], "values": {"refractive_index_at_long_wavelengths": 1.66, "electronic_permittivity": 2.75, "refractive_index_at_589_nm": 1.69, "refractive_index_at_589_nm_by_polarisation": {"along b": 1.67, "at 58° from c": 1.69, "at 26° from a": 1.7}, "birefringence_at_long_wavelengths": 0.021, "birefringence_at_589_nm": 0.023, "abbe_number": 33, "onset_of_direct_absorption_at_1_per_μm_eV": 4.39, "onset_above_band_gap_eV": 0.13, "onset_of_direct_absorption_at_10_per_μm_eV": 5.32, "direct_absorption_at_589_nm_per_μm": 0, "efficiency_of_an_ideal_solar_cell_0.5_μm_thick_by_direct_absorption_percent": 0.0}, "structure": {"cell": {"a": 6.739, "b": 10.09, "c": 5.498, "beta": 122.23}, "sites": [["Rb", "4e", 0, 0.1261, 0.25], ["Na", "4e", 0, 0.7697, 0.25], ["Mg", "4e", 0, 0.4937, 0.25], ["O", "8f", 0.1715, 0.3947, 0.1069]], "relaxed_in": "r²SCAN", "starting_structure": "a calculated one, made by putting other elements into a structure from the Materials Project or the Crystallography Open Database and relaxing it with the learned potential PET-OMat"}, "ground_state": {"method": "r²SCAN", "program": "dft", "energy_above_hull_meV_per_atom": 0, "magnetic_order": "none"}, "notes_on_the_results": {"notes": ["Every transition is moved up by 0.82 eV, which makes the least direct gap 4.26 eV, as in HSE06. That is also its band gap.", "The transition across r²SCAN's least direct gap, at Γ, is forbidden or nearly so: its Kane energy 2|p|²/m is under 0.01 eV. The first transition at that point whose mean Kane energy is 1 eV or more lies 0.12 eV higher.", "Some polarisation reaches 1 per μm at 4.32 eV, and at 4.61 eV all of them do, a spread of 0.28 eV. The first polarisation lies nearly perpendicular to the bc plane and the last along c, 86° apart.", "Up to 11 eV, the mean ε₂, smoothed by 0.1 eV, has peaks of 3.3 at 7.5 eV and 3.1 at 8.2 eV."]}, "run_times": {"this_property": ["HSE06 single point with band energies (10 atoms, 36 k-points, bands at 4 k-points): 10 s on 16 vCPUs (Intel Xeon).", "r²SCAN single point with independent-particle optics (10 atoms, 105 k-points, 74 bands, k·p interpolation between the k-points): 39 s on 4 vCPUs (Intel Xeon).", "r²SCAN single point with independent-particle optics (10 atoms, 105 k-points, 1 k-point for the optics, 18 empty bands): 15 s on 4 vCPUs (Intel Xeon).", "Together these used 6.3 vCPU-minutes."]}}